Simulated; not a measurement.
{"formula": "HfRh3Al2", "space_group": "P4/mmm", "property": "orbital make-up of the electronic states", "method": {"name": "r²SCAN, with Löwdin's projections of the states", "program": "our DFT code", "known_error": "In our tests on 61 crystals, our DFT code and VASP agreed within 0.05 eV on a centre and 1 point on a share nine times in ten, but another choice of orbitals often changes a share by 10 to 60% of itself, and typically moves a centre by 0.1 eV, or by 0.3 for an early metal's d and 0.7 for a metal's p."}, "notes": ["Our DFT code projects the states on free atoms' orbitals, made orthogonal by Löwdin's method, and our own script averages over energy, so counts and shares are approximate.", "A shell's centre is the mean energy of the middle 80% of its filled states, over all its element's atoms, and its marks are the means around their 10% and 90% points. Its count includes its share of the bonds, so a formally empty shell has one too.", "Energies are from the Fermi level, and states are counted down to −12 eV, or −17 for Hf 5d and Al 3p. A shell may have gaps between its marks, so its centre is a mean and needn't be a level. Weight in a distant band can pull a mark far out, and the centre too.", "Densities of states are of both spins, and are converged to about 5%, except beside narrow peaks and in dips. Those at the Fermi level are averaged over about 0.1 eV, so beside a steep edge they take in its tail.", "The rest of the states lies in shells that aren't named, such as most elements' outer s, or in no orbital, as between the atoms. Most metals' empty p shells aren't projected on, so their neighbours' counts and shares take in part of that weight.", "These states are calculated without spin–orbit coupling, which would split Hf 5d."], "structure": {"cell": {"a": 2.973, "c": 9.846}, "sites": [["Hf", "1a", 0, 0, 0], ["Rh", "1d", 0.5, 0.5, 0.5], ["Rh", "2h", 0.5, 0.5, 0.1927], ["Al", "2g", 0, 0, 0.3446]], "relaxed_in": "r²SCAN", "starting_structure": "a calculated one from the Alexandria database"}, "values": {"filled_shells": {"Hf 5d": {"electrons_per_atom": 2.8, "centre_eV": -2.81, "lower_mark_eV": -5.0, "upper_mark_eV": -0.4}, "Rh 4d": {"electrons_per_atom": 8.4, "centre_eV": -3.05, "lower_mark_eV": -5.1, "upper_mark_eV": -1.5}, "Al 3p": {"electrons_per_atom": 2.1, "centre_eV": -4.2, "lower_mark_eV": -7.5, "upper_mark_eV": -1.1}}, "states_at_the_fermi_level_per_eV_per_atom": 0.34, "mean_states_per_eV_per_atom_in_ranges_from_the_fermi_level": {"−1.5 to 0 eV": 0.46, "−0.3 to 0 eV": 0.4, "0 to 0.3 eV": 0.3, "0 to 1.5 eV": 0.45}, "shares_at_the_fermi_level_percent": {"Rh 4d": 41, "Hf 5d": 31, "Al 3p": 13, "the rest": 15}, "states_at_the_fermi_level_per_eV_per_atom_of_its_element": {"Hf 5d": 0.63, "Rh 4d": 0.28, "Al 3p": 0.14}}, "ground_state": {"method": "r²SCAN", "program": "our DFT code", "energy_above_hull_meV_per_atom": 55, "magnetic_order": "none"}, "notes_on_the_results": {"notes": ["Within 1.5 eV of the Fermi level the density of states, per eV and atom and averaged over about 0.1 eV, is highest (0.94) at the lower end of that range. Within 1.5 eV of the Fermi level it is lowest (0.29) at +0.15 eV."]}, "run_times": {"this_property": ["Our DFT code, r²SCAN single point with density of states (6 atoms, 576 k-points, 3,388-point k-mesh for the density of states): 31 s on 4 vCPUs (AMD EPYC)."]}}